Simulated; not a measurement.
{"formula": "BaMn2Fe4O11", "space_group": "Cc", "property": "orbital make-up of the electronic states", "method": {"name": "r²SCAN+U (U = 1.7 eV on Mn and 2.5 eV on Fe), with Löwdin's projections of the states", "program": "our DFT code", "known_error": "In our tests on eleven compounds of Cr to Ni, VASP's U, which acts on other orbitals than our DFT code's, gave the d states 1 to 9 points more of the valence edge, in one made the lowest empty state another band's, and moved the d states' centre up by up to 0.4 eV and the anion's p down by up to 0.6 in the five where those were compared, while another choice of orbitals often changes a share by 10 to 60% of itself."}, "notes": ["Our DFT code projects the states on free atoms' orbitals, made orthogonal by Löwdin's method, and our own script averages over energy, so counts and shares are approximate.", "A shell's centre is the mean energy of the middle 80% of its filled states, over all its element's atoms, and its marks are the means around their 10% and 90% points. Its count includes its share of the bonds, so a formally empty shell has one too.", "What a shell has below the lowest energy that is counted, as in the 2s bands of N, O and F, is left out, so its count can be short.", "Energies are from the valence-band top, and states are counted down to −12 eV, or −17 for Ba 5p. A shell may have gaps between its marks, so its centre is a mean and needn't be a level. Weight in a distant band can pull a mark far out, and the centre too.", "The U lowers the filled states of the shell that it acts on and raises the empty ones, so these figures depend on its size.", "The shares of the highest filled and the lowest empty state are means over any states that are degenerate with them. Those within 0.3 eV can differ, since a flatter band nearby can outweigh that state.", "The rest of the states lies in shells that aren't named, such as most elements' outer s, or in no orbital, as between the atoms. Most metals' empty p shells aren't projected on, so their neighbours' counts and shares take in part of that weight.", "The empty d shell of Ba is projected on for the shares, and not for the counts.", "The d shell of Ba is wide enough to take in part of the neighbours' states, so its weight in the filled states can be too high.", "These states are calculated without spin–orbit coupling, which would split Ba 5p.", "The remaining notes are on the crystal's structure and ground state.", "In our tests on oxides, the gap in r²SCAN with a U missed measured ones by 0.5 eV on average, and was about as often too wide as too narrow.", "r²SCAN+U can choose the wrong magnetic order, or give one to a crystal that really has none."], "structure": {"cell": {"a": 5.809, "b": 10.02, "c": 13.482, "beta": 89.91}, "sites": [["Ba", "4a", -0.0014, 0.1654, 0.0003], ["Mn", "4a", 0.0003, 0.001, 0.7475], ["Mn", "4a", 0.248, 0.2488, 0.7475], ["Fe", "4a", 0.007, 0.4969, 0.8928], ["Fe", "4a", 0.2522, 0.2511, 0.2463], ["Fe", "4a", 0.4927, 0.0026, 0.6021], ["Fe", "4a", 0.4984, 0.333, 0.978], ["O", "4a", -0.0003, 0.3492, 0.4967], ["O", "4a", 0.011, 0.3241, 0.8255], ["O", "4a", 0.014, 0.1619, 0.6726], ["O", "4a", 0.2264, 0.4228, 1.0013], ["O", "4a", 0.2319, 0.0822, 0.17], ["O", "4a", 0.2343, 0.0881, 0.8237], ["O", "4a", 0.265, 0.4115, 0.6726], ["O", "4a", 0.2688, 0.4182, 0.326], ["O", "4a", 0.2731, 0.0772, 0.4927], ["O", "4a", 0.4888, 0.1747, 0.6706], ["O", "4a", 0.4883, 0.3365, 0.826]], "relaxed_in": "r²SCAN+U (U = 1.7 eV on Mn and 2.5 eV on Fe)", "starting_structure": "a calculated one from the Materials Project"}, "values": {"filled_shells": {"Ba 5p": {"electrons_per_atom": 5.9, "centre_eV": -10.66, "lower_mark_eV": -10.9, "upper_mark_eV": -9.1}, "Mn 3d": {"electrons_per_atom": 4.8, "centre_eV": -4.46, "lower_mark_eV": -6.5, "upper_mark_eV": -2.0}, "Fe 3d": {"electrons_per_atom": 5.7, "centre_eV": -5.77, "lower_mark_eV": -7.2, "upper_mark_eV": -1.9}, "O 2p": {"electrons_per_atom": 5.1, "centre_eV": -3.18, "lower_mark_eV": -6.2, "upper_mark_eV": -1.0}}, "shares_within_0.3_eV_of_the_valence_band_top_percent": {"O 2p": 73, "Fe 3d": 20, "Mn 3d": 4, "Ba 5d": 1, "the rest": 3}, "shares_within_0.3_eV_of_the_conduction_band_bottom_percent": {"Mn 3d": 44, "O 2p": 28, "Fe 3d": 21, "the rest": 7}, "shares_of_the_highest_filled_state_percent": {"O 2p": 74, "Fe 3d": 18, "Mn 3d": 5, "Ba 5d": 1, "the rest": 2}, "shares_of_the_lowest_empty_state_percent": {"Mn 3d": 48, "O 2p": 30, "Fe 3d": 13, "Ba 5d": 1, "the rest": 8}, "other_spins_edge_below_the_valence_band_top_eV": 0.31, "other_spins_edge_above_the_conduction_band_bottom_eV": 0.41, "top_and_bottom_have_opposite_spins": false}, "ground_state": {"method": "r²SCAN+U", "program": "our DFT code", "energy_above_hull_meV_per_atom": 0, "magnetic_order": "ferrimagnetic"}, "notes_on_the_results": {"notes": ["The highest energy at which Ba 5p holds most of the states is −10.50 eV, and the next band begins 2.45 eV above that."]}, "run_times": {"this_property": ["Our DFT code, r²SCAN+U single point with density of states, 2 runs (36 atoms, 75 k-points, 605-point k-mesh for the density of states, spin-polarised): 6.9 to 7.1 min each on 16 vCPUs (AMD EPYC).", "Of these, the runs added for the analysis of the shells (methods run: r²SCAN+U) used 1.9 vCPU-hours.", "Of these, the runs added for the analysis of the band edges (methods run: r²SCAN+U) used 1.8 vCPU-hours.", "A calculation may also rest on runs that weren't added for it."]}}